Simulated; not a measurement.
{"formula": "FrNaHgF6", "space_group": "P312", "property": "refractive index and optical absorption", "method": {"name": "r²SCAN by independent particles, moved to HSE06's gap, without excitons, local fields, phonons or spin–orbit coupling", "program": "dft", "known_error": "We have no test on magnets, and in our tests on 54 other crystals with direct gaps over 1.2 eV, it missed the refractive index measured below the gap by 3% on average."}, "notes": ["Spin–orbit coupling, which is left out, narrows the band gap by an estimated 0.12 eV, and may move the onsets by as much.", "The onsets share the error of HSE06's gap. We have no test on such magnets, and in our tests on 44 magnetic insulators of 3d metals HSE06 missed the measured gap by 0.7 eV on average.", "The remaining notes are on the crystal's structure and ground state.", "Nearly all the compounds of Fr from which the hull is built are copies of like elements' compounds, so a missing competing phase is likelier than usual.", "The gap of a halide in r²SCAN is typically 25 to 35% too narrow, by our tests.", "With spin–orbit coupling a gap in r²SCAN is usually too narrow, so it needn't be nearer the real one than the gap without.", "r²SCAN can choose the wrong magnetic order, or give one to a crystal that really has none."], "caution": "Some of these results are doubtful; see the notes after them.", "structure": {"cell": {"a": 5.871, "c": 6.554}, "sites": [["Fr", "1a", 0, 0, 0], ["Na", "1d", "1/3", "2/3", 0.5], ["Hg", "1f", "2/3", "1/3", 0.5], ["F", "6l", 0.3879, 0.0288, 0.6792]], "relaxed_in": "r²SCAN", "starting_structure": "a guess, made by putting other elements into another crystal's structure, with its cell estimated from like compounds, by learned potentials and a fit to DFT's volumes"}, "values": {"refractive_index_at_long_wavelengths": 1.66, "electronic_permittivity": 2.77, "refractive_index_at_589_nm": 1.77, "refractive_index_at_589_nm_by_polarisation": {"across c": 1.77, "along c": 1.78}, "birefringence_at_long_wavelengths": 0.0, "birefringence_at_589_nm": 0.013, "abbe_number": null, "onset_of_direct_absorption_at_1_per_μm_eV": 2.57, "onset_above_band_gap_eV": 0.01, "onset_of_direct_absorption_at_10_per_μm_eV": 2.67, "direct_absorption_at_589_nm_per_μm": 0, "efficiency_of_an_ideal_solar_cell_0.5_μm_thick_by_direct_absorption_percent": 5.8}, "ground_state": {"method": "r²SCAN", "program": "dft", "energy_above_hull_meV_per_atom": 22, "magnetic_order": "antiferromagnetic"}, "notes_on_the_results": {"notes": ["Every transition is moved up by 1.31 eV, which makes the least direct gap 2.56 eV, as in HSE06. That is also its band gap.", "The transition across r²SCAN's least direct gap is forbidden or nearly so: its Kane energy 2|p|²/m is under 0.01 eV. The first transition at that point whose mean Kane energy is 1 eV or more lies 2.23 eV higher.", "The polarisations' onsets lie close together: their spread, from where one reaches 1 per μm to where all do, is 0.01 eV.", "Up to 10 eV, the mean ε₂, smoothed by 0.1 eV, has peaks of 0.51 at 2.7 eV, 3.7 at 3.8 eV, 9.1 at 4.8 eV and 1.1 at 9.5 eV.", "The mean index rises by 0.2035 from 656 to 486 nm, for an Abbe number of 3.8, which doesn't count, since the crystal absorbs at or near those wavelengths.", "Sunlight (AM1.5G) offers 5.5 mA/cm² above the band gap of 2.56 eV, of which a film 500 nm thick on a mirror, with no reflection at its front, absorbs 2.8. With only the radiative loss of a perfect absorber with that gap, a film's efficiency would be 5.8%. That is as uncertain as the absorption near the edge.", "The shift exceeds the gap that it corrects, so the strength of the absorption near the edge is uncertain. Where that absorption is strong, the index is uncertain too, even at long wavelengths. In a magnet one shift for all transitions is crude, and those within an ion's own shell, which colour many such crystals, are missing. If p, d or f levels of Hg form a band edge, spin–orbit coupling mixes them, which can brighten a weak or forbidden transition, though not one that parity forbids."]}, "run_times": {"this_property": ["HSE06 single point with band energies (18 atoms, 12 k-points, bands at 5 k-points, spin-polarised): 78 s on 32 vCPUs (Intel Xeon).", "r²SCAN single point with independent-particle optics, 2 runs (18 atoms, 147 k-points, spin-polarised): 47 s (1 k-point for the optics, 26 empty bands) and 11 min (74 empty bands, k·p interpolation between the k-points) on 16 vCPUs (Intel Xeon).", "Together these used 3.8 vCPU-hours."]}}